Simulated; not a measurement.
{"property": "adsorption energy", "adsorbate": "ReF6", "adsorbate_name": "rhenium hexafluoride", "adsorbate_formula": "F6Re", "surface": "α-cristobalite SiO₂(101) with 4.9 single silanols per nm²", "series": ["Adsorption of the compounds MF6 on α-cristobalite SiO₂(101) with 4.9 single silanols per nm², changing the central atom M", "Adsorption of ReF6 on the metals, nitrides and oxides that meet in selective deposition, changing the surface"], "definition": "The energy of the slab with one adsorbate, less those of the relaxed clean slab and the free adsorbate, so that a negative one means binding. It has no zero-point, thermal or spin–orbit term.", "method": "Plane-wave PAW DFT, with a dipole correction and Gaussian smearing of 0.01 eV, extrapolated to none. r²SCAN+rVV10 relaxed the slabs at a cutoff of 570 eV with the Γ point. rev-vdW-DF2, RPBE-D3, HSE06-D3 and ωB97M-V are self-consistent single points on those structures, at 510 eV (570 for ωB97M-V). D3 is the dftd3 library's, with zero damping for RPBE and Becke–Johnson damping for HSE06. The free adsorbate is in a box, at Γ. The DFT code's cutoffs are the middle of a smooth edge, and its single points have its search for lower electronic states. Its runs with the adsorbate are spin-polarised, with the total moment held.", "slab": "The slab was cut from the bulk crystal, with two sheets of tetrahedra. Its lowest layers are held at the bulk's places, and their cut bonds are capped with H. Its top was annealed with the learned potential PET-MAD-S 1.6, and r²SCAN+rVV10 then chose among several forms. Its cell has 64 O, 32 Si and 16 H, and one adsorbate on one side, which is 0.61 per nm².", "search": "The learned potential PET-MAD with D3 and another learned potential proposed poses from 240 starts and 48 further moves. DFT took a few steps in 11 trials, and went on to relax 5. The search was for the whole molecule, and didn't look for its reactions, whose products may lie much lower. Starts were put in contact, so a barrier may lie between the gas and a structure here.", "known_errors": "Against 14 measured energies of small molecules on hydroxylated silica, r²SCAN+rVV10 failed our check. It missed them by 0.51 eV on average (95% of their mean), mostly binding too strongly, and changes between like cases by 0.30 eV (326%). The other methods' errors in the energies were 83% in rev-vdW-DF2, 78% in RPBE-D3, 101% in HSE06-D3 and 93% in ωB97M-V. All but one of those cases set a powder against the best site of a small patch of glass, which has deep hollows and strained Si. They leave out additions across a Si–O bond, by a rule made after the first results. On quartz, the one crystal, r²SCAN+rVV10's error was 5%. None of those adsorbates had F or Re. In 76 adsorptions of molecules on silicon and, less often, its oxide and nitride, mostly weak ones, the mean differences from our values corrected to CCSD(T) were 8% (0.05 eV) for r²SCAN+rVV10, 10% for rev-vdW-DF2, 12% for ωB97M-V, 15% for RPBE-D3 and 17% for HSE06-D3. In 70 random cases, two searches that were at least as thorough as this one differed by over 0.05 eV in five (by up to 1.2 eV, or about 50%), and in a sixth only one of them found a minimum with the molecule whole. So a lower structure is missed in a few per cent or more. In 25 cases, 1.3 to 2 times the area moved the energy by 0.02 eV on average (1%), and 0.19 at most. In 27 cases on nine crystalline faces, a slab half as thick again moved it by 0.01 eV on average (1%) and 0.08 at most, but on rutile TiO₂(110) the thickness moved it by up to 0.3 eV (12%).", "adsorption_energy_eV": {"r²SCAN+rVV10": -0.4, "rev-vdW-DF2": -0.27, "RPBE-D3": -0.27, "HSE06-D3": -0.36, "ωB97M-V": -0.37}, "agreement": "The 5 functionals agree on the sign. They span 0.13 eV, or 32% of r²SCAN+rVV10's value.", "in_r²SCAN+rVV10": {"geometry": {"about": "A bond here is a distance within 0.4 Å of the sum of two covalent radii, or 0.3 Å with H.", "binding": "No atom of it is within bonding distance of the surface, and it has no ordinary hydrogen bond.", "pair_that_comes_nearest_to_a_bond_ang": {"adsorbate F to surface H": 2.26}, "height_of_its_lowest_F_over_the_outermost_O_ang": 0.86, "its_most_changed_bonds_free_and_adsorbed_ang": {"Re–F": [[1.837, 1.857], [1.837, 1.827], [1.837, 1.843], [1.837, 1.831]]}, "largest_move_in_the_slab_but_for_H_ang": {"O": 0.1}, "shortest_distance_to_its_periodic_images_ang": 10.01}, "parts_of_the_energy_eV": {"straining_the_slab": 0.01, "straining_the_adsorbate": 0.01, "joining_the_two_in_those_shapes": -0.42}, "rVV10's_term_within_the_whole_eV": -0.25, "bader_charges_e": {"net_on_the_adsorbate's_atoms": -0.03}, "dipole_of_the_free_adsorbate_debye": 0.0, "shift_of_the_vacuum_level_on_adsorption_eV": -0.05, "moments_muB": {"free_adsorbate": 1.0, "clean_slab": 0.0, "slab_with_the_adsorbate": 1.0, "of_which_on_the_adsorbate_by_hirshfeld": 0.98}, "other_relaxed_structures": [{"binding": "No atom of it is within bonding distance of the surface. It accepts 1 hydrogen bond.", "energy_from_the_same_zero_eV": -0.39}], "structure": {"about": "In Å, from the slab's nearest atom, with z along the outward normal.", "cell_ang": [[12.857, 0.0, 0.0], [-2.052, 12.692, 0.0], [0.0, 0.0, 29.0]], "adsorbate": ["Re 3.22 1.41 1.57", "F 4.25 2.49 2.65", "F 2.19 0.32 0.48", "F 2.79 2.89 0.59", "F 1.71 1.73 2.56", "F 4.72 1.03 0.58", "F 3.61 -0.07 2.57"], "nearest_atoms_of_the_slab": ["H 0.00 0.00 0.00", "O 5.38 3.54 -0.71", "O -0.61 0.65 -0.36", "O 2.16 -1.01 -2.16", "O 1.03 2.32 -1.71", "O 4.75 -0.87 -1.71", "O 3.57 2.47 -2.36", "H 6.30 3.50 -0.40", "O 5.94 1.48 -2.31", "O 3.15 -2.59 -0.38", "Si 2.10 3.08 -2.66", "Si 5.12 2.86 -2.17", "Si 3.49 -1.87 -1.81", "O 2.22 4.66 -2.31", "Si -0.24 1.32 -1.80", "H 0.84 -2.87 -0.36", "Si 5.82 -0.09 -2.66", "H 2.52 6.65 -0.37"]}}, "orbital_levels_from_the_vacuum_eV": {"about": "A thin slab's edges differ from a thick crystal's, and may be those of either face. An empty level within 1.2 eV of the vacuum is left out.", "r²SCAN+rVV10": {"clean_slab_over_the_whole_zone": {"highest_filled": -8.31, "lowest_empty": -1.59}, "free_adsorbate": {"highest_filled": -7.23, "lowest_empty": -6.64}, "with_the_adsorbate_on_the_mesh": {"highest_filled": -7.27, "lowest_empty": -6.67, "shares_of_those_on_the_adsorbate": [0.99, 0.99]}}, "HSE06": {"clean_slab_over_the_whole_zone": {"highest_filled": -9.17, "lowest_empty": -1.4}, "free_adsorbate": {"highest_filled": -8.51, "lowest_empty": -6.45}, "with_the_adsorbate_on_the_mesh": {"highest_filled": -8.53, "lowest_empty": -6.47, "shares_of_those_on_the_adsorbate": [0.99, 1.0]}}}, "runs_below": "They are those on the slab with its adsorbate, and any that ran out of memory. The references' had like inputs, and are left out with their warnings. The first steps were stopped after six on purpose, which the DFT code can call a failure.", "run_times": ["relaxations with a learned potential, and not DFT (119 atoms): 31 s on one shared H100.", "search for poses with the learned potential PET-MAD-S 1.6.0 and D3 (119 atoms): 1,444 s on 16 vCPUs (AMD EPYC).", "r²SCAN+rVV10 first steps from several poses in the DFT code, 3 runs (119 atoms): 306 to 761 s each on 8 vCPUs (AMD EPYC).", "r²SCAN+rVV10 relaxation, 5 runs (119 atoms): 369 to 778 s each on 8 vCPUs (AMD EPYC, Intel Xeon).", "r²SCAN+rVV10 single point, 2 runs (119 atoms): 408 to 553 s each on 8 vCPUs (AMD EPYC).", "rev-vdW-DF2 and RPBE single points (119 atoms): 362 s on 8 vCPUs (AMD EPYC).", "HSE06 single point (119 atoms): 36 s on one H200.", "ωB97M-V single point (119 atoms): 109 s on one H200."]}